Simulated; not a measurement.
{"material": "Sn(100) on Sc-ended ScB₂(11−21) (aluminium diboride structure)", "family": "metal films on borides", "design": {"metal": "Sn(100)", "substrate": "ScB2(11-21):Sc"}, "interface": "Sn(100) on Sc-ended ScB₂(11−21) (aluminium diboride structure)", "metal_structure": "β-tin", "model": "A clean film on a clean face, at 0 K. It is strained to a common cell with at least six of its atoms to a layer, and never to a smaller one or a multiple of that, even where the two lattices match, so it usually meets the face at many different sites. The work of adhesion is the work to part them, or twice the metal's surface energy if that is less. The contact angle follows from it by the Young–Dupré equation.", "method": "r²SCAN+rVV10 with PAW at 450 eV, in the DFT code. The learned potential PET-MAD searched for the face's reconstruction and the film's placing, and DFT relaxed the lowest that it found, with the ceramic's lower half held and the film's outer layers rigid. There is no dipole correction. Each material's crystal and surface energy, and an insulator's band edges, were calculated once beforehand, and aren't among this design's timed runs.", "check_against_measurements": {"summary": "The work of adhesion was compared with published wetting, mostly read at second hand (Samsonov 1973, Passerone 2006 and 2007, and others). Nearly all is of liquid drops, whose works were divided by 0.78, the median ratio of the liquids' measured tensions to the calculated surface energies. On 18 pairs, changes were 1.21 J/m² off, against 1.36 for predicting none. All 18 were calculated to wet fully, though 13 were measured at over 90°, perhaps on oxidised faces. Each value is then twice the metal's surface energy, whatever the substrate. With one disputed pair, Cu on TiB₂, the method is no better than predicting no change. The height is unchecked. Those pairs are all on TiB₂, ZrB₂ and HfB₂, so the other borides are unchecked, as are films of Sb, Bi and compounds.", "properties": {"work of adhesion": {"bar": "missed, with an error in a change of 1.21 J/m² where at most 0.45 was allowed, and 55% of signs right where 80% were needed", "least_change_taken_as_resolved": "1.3 J/m²"}}}, "known_limit": "The work to part is the strained film's, while the metal's surface energy is the unstrained one. The contact angle, the cap on the work of adhesion and any interface energy therefore mix the two, and may be biased where the strain changes the film's area by over 5%, as it does in this cell. The size of that bias wasn't calculated.", "warnings": ["This face's ending names its highest atoms, or an ionic crystal's highest cation, which needn't make up its whole outer plane."], "caution": "Some of these results are doubtful; see the notes after them.", "work_of_adhesion_J_per_m2": 1.19, "work_to_part_J_per_m2": 1.8, "work_to_part_before_sides_relax_J_per_m2": 2.26, "work_to_part_by_PET_MAD_J_per_m2": 1.51, "given_back_as_sides_relax_J_per_m2": {"film": 0.4, "ceramic": 0.07}, "contact_angle_degrees": 0, "metal_surface_energy_J_per_m2": 0.59, "ceramic_surface_energy_mean_of_both_faces_J_per_m2": 3.21, "first_layer_above_highest_ceramic_atom_angstrom": 2.02, "first_layer_to_nearest_ceramic_atom": {"Sn–B": {"least_angstrom": 2.38, "mean_angstrom": 3.34, "film_atoms": 12, "film_atoms_near_the_least": 5, "near_means_within_angstrom": 0.35}, "Sn–Sc": {"least_angstrom": 2.85, "mean_angstrom": 3.09, "film_atoms": 12, "film_atoms_near_the_least": 8, "near_means_within_angstrom": 0.35}}, "in_the_top_angstrom_of_a_cell_of_the_bare_face": "1 Sc and 2 B", "area_angstrom2": 104.7, "film_principal_strains": [0.0005, -0.0575], "angle_as_laid_between_film_shortest_in_plane_bond_and_face_shortest_repeat_degrees": 7.0, "k_mesh": [3, 2, 1], "crystals": ["ScB₂ is indexed in P6/mmm, with a = 3.139 Å, c = 3.518 Å, as DFT relaxed it. It started from the Crystallography Open Database's entry 1510831, which PET-MAD relaxed first."], "structure_relaxed_by_PET_MAD": {"cell_angstrom": [[-7.85, 4.443, 0.0], [-7.874, -8.885, 0.0], [0.0, 0.0, 30.212]], "elements": ["B", "B", "B", "B", "B", "B", "B", "B", "B", "B", "Sc", "Sc", "Sc", "Sc", "Sc", "B", "B", "B", "B", "B", "B", "B", "B", "B", "B", "Sc", "Sc", "Sc", "Sc", "Sc", "B", "B", "B", "B", "B", "B", "B", "B", "B", "B", "Sc", "Sc", "Sc", "Sc", "Sc", "B", "B", "B", "B", "B", "B", "B", "B", "B", "B", "Sc", "Sc", "Sc", "Sc", "Sc", "B", "B", "B", "B", "B", "B", "B", "B", "B", "B", "Sc", "Sc", "Sc", "Sc", "Sc", "B", "B", "B", "B", "B", "B", "B", "B", "B", "B", "Sc", "Sc", "Sc", "Sc", "Sc", "Sn", "Sn", "Sn", "Sn", "Sn", "Sn", "Sn", "Sn", "Sn", "Sn", "Sn", "Sn", "Sn", "Sn", "Sn", "Sn", "Sn", "Sn", "Sn", "Sn", "Sn", "Sn", "Sn", "Sn", "Sn", "Sn", "Sn", "Sn", "Sn", "Sn", "Sn", "Sn", "Sn", "Sn", "Sn", "Sn", "Sn", "Sn", "Sn", "Sn", "Sn", "Sn", "Sn", "Sn", "Sn", "Sn", "Sn", "Sn"], "positions_angstrom": [[-7.409, -4.288, 5.5], [-5.83, 0.154, 5.5], [-10.544, 0.154, 5.5], [-1.114, 0.154, 5.5], [-12.124, -4.288, 5.5], [-9.659, -1.1, 5.5], [-8.08, 3.343, 5.5], [-4.944, -1.1, 5.5], [-11.238, -5.542, 5.5], [-6.524, -5.542, 5.5], [-9.875, -3.641, 5.827], [-8.296, 0.801, 5.827], [-5.16, -3.641, 5.827], [-3.581, 0.801, 5.827], [-14.59, -3.641, 5.827], [-8.655, -1.686, 6.68], [-7.076, 2.756, 6.68], [-3.94, -1.686, 6.68], [-10.234, -6.129, 6.68], [-5.52, -6.129, 6.68], [-7.624, -3.146, 6.68], [-6.045, 1.297, 6.68], [-2.909, -3.146, 6.68], [-9.204, -7.588, 6.68], [-12.339, -3.146, 6.68], [-6.332, -1.14, 7.423], [-12.626, -5.583, 7.423], [-1.617, -1.14, 7.423], [-7.911, -5.583, 7.423], [-11.047, -1.14, 7.423], [-6.547, -3.525, 8.109], [-4.968, 0.918, 8.109], [-9.683, 0.918, 8.109], [-8.127, -7.968, 8.109], [-11.262, -3.525, 8.109], [-8.65, -0.544, 8.108], [-7.071, 3.898, 8.108], [-3.935, -0.544, 8.108], [-10.23, -4.987, 8.108], [-5.515, -4.987, 8.108], [-8.919, -2.967, 8.812], [-7.34, 1.475, 8.812], [-4.204, -2.967, 8.812], [-2.625, 1.475, 8.812], [-13.634, -2.967, 8.812], [-7.615, -0.94, 9.565], [-13.904, -5.387, 9.546], [-2.891, -0.938, 9.549], [-9.19, -5.384, 9.541], [-12.334, -0.94, 9.547], [-6.58, -2.412, 9.556], [-4.993, 2.025, 9.546], [-9.707, 2.027, 9.542], [-8.152, -6.858, 9.542], [-11.289, -2.412, 9.543], [-5.247, -0.37, 10.238], [-11.544, -4.822, 10.234], [-0.529, -0.37, 10.232], [-6.831, -4.813, 10.234], [-9.967, -0.369, 10.244], [-10.25, -2.801, 10.975], [-8.662, 1.642, 11.017], [-5.543, -2.805, 11.018], [-3.946, 1.639, 10.994], [-7.11, -7.246, 10.986], [-9.204, -4.278, 10.981], [-7.634, 0.161, 11.033], [-4.514, -4.27, 11.002], [-2.896, 0.164, 11.013], [-13.918, -4.282, 10.984], [-7.892, -2.233, 11.759], [-6.322, 2.196, 11.752], [-3.173, -2.228, 11.7], [-9.46, -6.695, 11.728], [-12.61, -2.237, 11.726], [-6.529, -0.263, 12.343], [-12.817, -4.684, 12.296], [-1.78, -0.263, 12.348], [-8.111, -4.701, 12.274], [-11.283, -0.252, 12.279], [-5.556, -1.645, 12.283], [-11.825, -6.073, 12.268], [-8.657, 2.821, 12.272], [-7.115, -6.072, 12.257], [-10.298, -1.639, 12.261], [-10.468, -4.052, 13.117], [-9.034, 0.411, 13.191], [-5.813, -4.085, 13.232], [-4.209, 0.346, 13.119], [-15.116, -4.057, 13.164], [-3.582, -2.345, 14.636], [-6.606, 0.49, 14.741], [-8.362, -5.704, 14.437], [-8.893, 1.672, 16.24], [-10.654, -4.436, 16.021], [-13.737, -1.953, 15.776], [-1.892, 0.577, 14.724], [-4.971, 3.142, 14.444], [-7.969, -2.25, 14.99], [-7.34, 4.198, 16.291], [-11.15, -1.423, 14.486], [-5.6, -3.467, 16.478], [-0.68, 1.0, 18.805], [-3.187, 2.233, 17.933], [-6.252, -1.765, 18.946], [-5.587, 3.623, 18.819], [-8.914, -1.096, 17.6], [-11.39, 0.184, 18.782], [-2.434, -1.487, 18.912], [-4.429, -0.265, 16.725], [-7.971, -4.763, 18.825], [-7.466, 1.319, 19.034], [-10.592, -3.32, 18.755], [-13.366, -2.123, 18.812], [-3.348, -1.001, 21.778], [-5.965, 0.479, 21.778], [-8.593, -4.704, 21.778], [-8.582, 1.96, 21.778], [-11.21, -3.223, 21.778], [-13.827, -1.742, 21.778], [-2.688, 1.96, 21.778], [-5.305, 3.441, 21.778], [-7.933, -1.742, 21.778], [-7.922, 4.922, 21.778], [-10.55, -0.261, 21.778], [-5.317, -3.223, 21.778], [-0.725, 0.85, 24.712], [-3.342, 2.33, 24.712], [-5.971, -2.852, 24.712], [-5.959, 3.811, 24.712], [-8.588, -1.372, 24.712], [-11.204, 0.109, 24.712], [-2.694, -1.372, 24.712], [-5.311, 0.109, 24.712], [-7.939, -5.074, 24.712], [-7.928, 1.59, 24.712], [-10.556, -3.593, 24.712], [-13.173, -2.112, 24.712]]}, "structure_relaxed_by_DFT": {"cell_angstrom": [[-7.85, 4.443, 0.0], [-7.874, -8.885, 0.0], [0.0, 0.0, 30.212]], "elements": ["B", "B", "B", "B", "B", "B", "B", "B", "B", "B", "Sc", "Sc", "Sc", "Sc", "Sc", "B", "B", "B", "B", "B", "B", "B", "B", "B", "B", "Sc", "Sc", "Sc", "Sc", "Sc", "B", "B", "B", "B", "B", "B", "B", "B", "B", "B", "Sc", "Sc", "Sc", "Sc", "Sc", "B", "B", "B", "B", "B", "B", "B", "B", "B", "B", "Sc", "Sc", "Sc", "Sc", "Sc", "B", "B", "B", "B", "B", "B", "B", "B", "B", "B", "Sc", "Sc", "Sc", "Sc", "Sc", "B", "B", "B", "B", "B", "B", "B", "B", "B", "B", "Sc", "Sc", "Sc", "Sc", "Sc", "Sn", "Sn", "Sn", "Sn", "Sn", "Sn", "Sn", "Sn", "Sn", "Sn", "Sn", "Sn", "Sn", "Sn", "Sn", "Sn", "Sn", "Sn", "Sn", "Sn", "Sn", "Sn", "Sn", "Sn", "Sn", "Sn", "Sn", "Sn", "Sn", "Sn", "Sn", "Sn", "Sn", "Sn", "Sn", "Sn", "Sn", "Sn", "Sn", "Sn", "Sn", "Sn", "Sn", "Sn", "Sn", "Sn", "Sn", "Sn"], "positions_angstrom": [[-7.409, -4.288, 5.5], [-5.83, 0.154, 5.5], [-10.544, 0.154, 5.5], [-1.114, 0.154, 5.5], [-12.124, -4.288, 5.5], [-9.659, -1.1, 5.5], [-8.08, 3.343, 5.5], [-4.944, -1.1, 5.5], [-11.238, -5.542, 5.5], [-6.524, -5.542, 5.5], [-9.875, -3.641, 5.827], [-8.296, 0.801, 5.827], [-5.16, -3.641, 5.827], [-3.581, 0.801, 5.827], [-14.59, -3.641, 5.827], [-8.655, -1.686, 6.68], [-7.076, 2.756, 6.68], [-3.94, -1.686, 6.68], [-10.234, -6.129, 6.68], [-5.52, -6.129, 6.68], [-7.624, -3.146, 6.68], [-6.045, 1.297, 6.68], [-2.909, -3.146, 6.68], [-9.204, -7.588, 6.68], [-12.339, -3.146, 6.68], [-6.332, -1.14, 7.423], [-12.626, -5.583, 7.423], [-1.617, -1.14, 7.423], [-7.911, -5.583, 7.423], [-11.047, -1.14, 7.423], [-6.547, -3.525, 8.109], [-4.968, 0.918, 8.109], [-9.683, 0.918, 8.109], [-8.127, -7.968, 8.109], [-11.262, -3.525, 8.109], [-8.65, -0.544, 8.108], [-7.071, 3.898, 8.108], [-3.935, -0.544, 8.108], [-10.23, -4.987, 8.108], [-5.515, -4.987, 8.108], [-8.919, -2.967, 8.812], [-7.34, 1.475, 8.812], [-4.204, -2.967, 8.812], [-2.625, 1.475, 8.812], [-13.634, -2.967, 8.812], [-7.618, -0.94, 9.552], [-13.909, -5.388, 9.531], [-2.897, -0.942, 9.535], [-9.198, -5.386, 9.529], [-12.337, -0.941, 9.538], [-6.577, -2.417, 9.541], [-4.996, 2.021, 9.533], [-9.705, 2.02, 9.528], [-8.153, -6.863, 9.527], [-11.293, -2.417, 9.532], [-5.246, -0.374, 10.244], [-11.539, -4.818, 10.245], [-0.527, -0.367, 10.234], [-6.827, -4.811, 10.248], [-9.96, -0.365, 10.267], [-10.239, -2.808, 10.961], [-8.656, 1.654, 10.998], [-5.529, -2.799, 11.002], [-3.942, 1.628, 10.972], [-7.095, -7.252, 10.956], [-9.213, -4.26, 10.966], [-7.628, 0.178, 11.03], [-4.514, -4.258, 10.992], [-2.896, 0.176, 10.992], [-13.924, -4.269, 10.962], [-7.877, -2.224, 11.74], [-6.312, 2.206, 11.756], [-3.158, -2.217, 11.681], [-9.445, -6.684, 11.724], [-12.597, -2.234, 11.742], [-6.511, -0.234, 12.325], [-12.818, -4.671, 12.257], [-1.781, -0.231, 12.317], [-8.111, -4.684, 12.248], [-11.273, -0.236, 12.263], [-5.55, -1.643, 12.292], [-11.826, -6.087, 12.241], [-8.642, 2.836, 12.27], [-7.101, -6.085, 12.24], [-10.298, -1.65, 12.257], [-10.456, -4.055, 13.107], [-9.013, 0.439, 13.197], [-5.803, -4.092, 13.223], [-4.182, 0.363, 13.095], [-15.073, -4.031, 13.152], [-3.56, -2.367, 14.592], [-6.57, 0.728, 14.714], [-8.283, -5.693, 14.401], [-8.921, 1.719, 16.249], [-10.51, -4.389, 16.036], [-13.676, -2.016, 15.695], [-1.851, 0.649, 14.705], [-4.883, 3.227, 14.423], [-7.85, -2.133, 14.844], [-7.3, 4.215, 16.32], [-11.052, -1.394, 14.52], [-5.59, -3.525, 16.412], [-0.693, 1.089, 18.715], [-3.197, 2.107, 17.662], [-6.269, -1.811, 18.847], [-5.446, 3.618, 18.704], [-8.914, -1.022, 17.472], [-11.411, 0.208, 18.712], [-2.28, -1.501, 18.858], [-4.519, -0.364, 16.623], [-7.91, -4.634, 18.704], [-7.32, 1.278, 18.967], [-10.552, -3.226, 18.699], [-13.384, -2.122, 18.677], [-3.377, -0.959, 21.679], [-5.993, 0.522, 21.679], [-8.622, -4.661, 21.679], [-8.61, 2.003, 21.679], [-11.239, -3.18, 21.679], [-13.856, -1.699, 21.679], [-2.717, 2.003, 21.679], [-5.333, 3.484, 21.679], [-7.962, -1.699, 21.679], [-7.95, 4.965, 21.679], [-10.579, -0.218, 21.679], [-5.345, -3.18, 21.679], [-0.754, 0.892, 24.612], [-3.371, 2.373, 24.612], [-5.999, -2.81, 24.612], [-5.988, 3.854, 24.612], [-8.616, -1.329, 24.612], [-11.233, 0.152, 24.612], [-2.722, -1.329, 24.612], [-5.339, 0.152, 24.612], [-7.968, -5.031, 24.612], [-7.956, 1.633, 24.612], [-10.584, -3.55, 24.612], [-13.201, -2.069, 24.612]]}, "work_of_adhesion_is_capped": "The calculated work to part is larger than the metal's own work of cohesion, so the work of adhesion is the latter. The work to part is the interface's, and a margin of under about 0.1 J/m² doesn't settle which would break first.", "notes_on_the_results": {"warnings": ["The first layer's atoms have moved sideways against one another by 0.7 Å in rms, so that layer has turned or rearranged under the rest of the film, and the results are for that structure. In PET-MAD this placing takes 1.51 J/m² to part, against a median of 1.47 for all 16.", "The first layer has been pulled out of shape. For 1 of its 12 Sn, the nearest atom of the film's other layers is 4.43 Å away, against 3.03 Å as it was laid. Parting the film just behind that layer wasn't calculated.", "In every placing that PET-MAD tried, some atom left its layer, so this interface is not abrupt."]}, "run_times": ["search of a film's placings with PET-MAD (138 atoms): 182 s on 16 vCPUs (AMD EPYC).", "r²SCAN+rVV10 relaxation of a slab, 6 runs (48 to 138 atoms): 43 to 585 s each on 16 vCPUs (AMD EPYC)."]}